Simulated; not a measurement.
{"formula": "ZrNbP", "space_group": "Pnma", "property": "relaxed structure and formation energy", "method": {"name": "r²SCAN", "program": "dft", "known_error": "On compounds other than oxides and halides in our tests, it missed measured formation enthalpies by 0.06 eV per atom and volumes by 1.6% on average. Its competing phases and elements may have used any of our builds. Put on one zero, their energies agreed within 0.13 meV per atom in nine of ten, but about one magnetic run in fifty ended in another state."}, "notes": ["A learned potential took the relaxation's first steps, and DFT finished it. No distortion of lower symmetry was looked for, except any that an order of spins or orbitals brings, so the crystal may be unstable against one.", "The hull is built from a list of measured and predicted phases of these elements, in the same method. Most of those were relaxed by a learned potential and then loosely by DFT, which in a few left the potential's cell as it was.", "In our tests the cohesive energies of 22 transition metals missed by 0.4 eV per atom on average, and a compound carries its elements' errors in proportion.", "The states at the Fermi level are averaged over about 0.1 eV.", "The formation energy is relative to ω-Zr (lower in r²SCAN than its usual form), bcc Nb and black P (measured enthalpies usually start from red P or else from white P, which lies higher).", "Our list of phases has no other structure of this formula, so none was compared."], "structure": {"cell": {"a": 6.893, "b": 3.577, "c": 8.32}, "sites": [["Zr", "4c", 0.0357, 0.25, 0.1687], ["Nb", "4c", 0.1383, 0.25, 0.5597], ["P", "4c", 0.2605, 0.25, 0.858]], "relaxed_in": "r²SCAN", "before_relaxation": {"source": "a measured one from the Crystallography Open Database", "space_group": "Pnma", "cell": {"a": 6.886, "b": 3.571, "c": 8.337}, "sites": [["Zr", "4c", 0.0332, 0.25, 0.1686], ["Nb", "4c", 0.1399, 0.25, 0.5604], ["P", "4c", 0.2622, 0.25, 0.8574]]}}, "values": {"formation_energy_eV_per_atom": -1.202, "energy_above_hull_meV_per_atom": 0, "cohesive_energy_eV_per_atom": 6.37, "band_gap_eV": 0.0, "states_at_fermi_level_per_eV_per_atom": 0.45, "unenhanced_sommerfeld_coefficient_mJ_per_K2_per_mol_of_atoms": 1.05, "density_g_per_cm3": 6.97, "volume_Å3_per_atom": 17.09, "magnetic_order": "none", "dimensions_of_bonding": 3, "is_polar": false, "nearest_neighbours_Å": {"Nb–P": 2.55, "Zr–P": 2.72}, "neighbours": {"Zr": "5 P (2 at 2.72, 2 at 2.77 and 1 at 3.01 Å), 6 Nb (2 at 3.01, 2 at 3.12 and 2 at 3.33 Å) and 6 Zr (2 at 3.36, 2 at 3.58 and 2 at 3.70 Å)", "Nb": "4 P (2 at 2.55, 1 at 2.62 and 1 at 2.69 Å), 4 Nb (2 at 2.80 and 2 at 3.58 Å) and 6 Zr (2 at 3.01, 2 at 3.12 and 2 at 3.33 Å)", "P": "4 Nb (2 at 2.55, 1 at 2.62 and 1 at 2.69 Å) and 5 Zr (2 at 2.72, 2 at 2.77 and 1 at 3.01 Å)"}, "lowest_mixture_of_other_formulas": [{"formula": "Zr3NbP2", "space_group": "Pmn2_1", "share_of_atoms": 0.667, "formation_energy_eV_per_atom": -1.209, "structure_is_from": "our own calculations"}, {"formula": "Nb2P", "space_group": "Pmma", "share_of_atoms": 0.333, "formation_energy_eV_per_atom": -0.931, "structure_is_from": "the Materials Project"}], "energy_above_that_mixture_meV_per_atom": -86}, "measured": ["Measured at an unlisted temperature: a = 6.886 Å, b = 3.571 Å and c = 8.337 Å (Marking and Franzen, Journal of Alloys and Compounds 204, L17, 1994; COD 1541205). The relaxed volume is 0.1% larger. In the measured cell, the relaxed fractional coordinates put every atom within 0.02 Å of its measured place.", "Measured: volume 17.08 Å³/atom (diffraction)."], "notes_on_the_results": {"notes": ["Through its 5 P, Zr shares edges with 6 Zr and 6 Nb, and corners with 8 Zr (Zr–P–Zr 139°) and 8 Nb. Through its 4 P, Nb shares edges with 6 Zr and 2 Nb, and corners with 8 Zr and 8 Nb (Nb–P–Nb 89 to 135°).", "The relaxed crystal is itself among the listed phases, one from the Materials Project, and the Materials Project or the COD lists a sample in its space group.", "No lower state came from starting with parallel spins."]}, "run_times": {"relaxation_and_ground_state": ["r²SCAN single point, 5 runs (12 atoms): from 10 s (168 k-points, light settings) to 22 s (420 k-points) on 4 vCPUs (Intel Xeon), summing to 83 s.", "r²SCAN relaxation (12 atoms, 192 k-points, 6 steps): 12 s on 16 vCPUs (AMD EPYC).", "r²SCAN single point with band energies (12 atoms, 216 k-points, bands at 204 k-points): 14 s on 16 vCPUs (AMD EPYC).", "Together these used 12 vCPU-minutes."]}}